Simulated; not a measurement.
{"formula": "NiPdF5", "space_group": "P-1", "property": "electric field gradients and quadrupole couplings", "method": {"name": "r²SCAN+U (U = 2.4 eV on Ni)", "program": "our DFT code", "known_error": "In our tests on 74 crystals, none a known magnet or with a U, 83 quadrupole couplings lay typically 10% from the measured ones, but small ones can be far off, and in four salts with nearly degenerate d orbitals Fe's Mössbauer splittings were mostly 1.6 to 3 times too large."}, "notes": ["The gradients are for atoms at rest. Vzz is the tensor's principal value of largest size. A coupling is the size of eQVzz/h, for the isotope's tabulated quadrupole moment Q (Stone, IAEA, INDC(NDS)-0833, 2021). A site's number counts its element's sites in the structure's order.", "The gradient at Ni is less sure than the known error says. In our repeats of gradients over 0.3 × 10²¹ V/m² that passed our other checks, our DFT code's and VASP's sizes differed by over a quarter at 17 of 48 sites of Ni and 12 of 44 of Ir, against 4% of all others.", "The gradients are those of the magnetic state, whose order, uneven filling of the orbitals or slight distortion can give a site a gradient or an asymmetry that the structure's symmetry forbids. Where it makes a site's atoms differ, the largest is given. An NQR line leaves out the hyperfine field of that order, which would split it.", "The remaining notes are on the crystal's structure and ground state.", "r²SCAN+U can choose the wrong magnetic order, or give one to a crystal that really has none."], "caution": "Some of these results are doubtful; see the notes after them.", "structure": {"cell": {"a": 5.023, "b": 5.324, "c": 7.666, "alpha": 71.38, "beta": 74.77, "gamma": 80.6}, "sites": [["Ni", "2i", 0.0342, 0.389, 0.2162], ["Pd", "1a", 0, 0, 0], ["Pd", "1h", 0.5, 0.5, 0.5], ["F", "2i", 0.2019, 0.6561, 0.9607], ["F", "2i", 0.2047, 0.2811, 0.7443], ["F", "2i", 0.2153, 0.7848, 0.5456], ["F", "2i", 0.2329, 0.0699, 0.1415], ["F", "2i", 0.3293, 0.4365, 0.319]], "relaxed_in": "r²SCAN+U (U = 2.4 eV on Ni)", "starting_structure": "a calculated one from the Alexandria database"}, "values": {"sites": {"Ni": {"Vzz_1e21_V_per_m2": 1.12, "asymmetry": 0.7, "Vzz_axis": "towards a neighbouring F", "isotope": "61Ni", "quadrupole_coupling_size_MHz": 4.4, "highest_NQR_line_MHz": 2.37}, "Pd1": {"Vzz_1e21_V_per_m2": null}, "Pd2": {"Vzz_1e21_V_per_m2": null}, "F1": {"Vzz_1e21_V_per_m2": 10.8, "asymmetry": 0.51}, "F2": {"Vzz_1e21_V_per_m2": 14.6, "asymmetry": 0.76}, "F3": {"Vzz_1e21_V_per_m2": 16.3, "asymmetry": 0.65}, "F4": {"Vzz_1e21_V_per_m2": 17.6, "asymmetry": 0.58}, "F5": {"Vzz_1e21_V_per_m2": 21.2, "asymmetry": 0.11}}}, "ground_state": {"method": "r²SCAN+U", "program": "our DFT code", "energy_above_hull_meV_per_atom": 83, "magnetic_order": "ferrimagnetic"}, "notes_on_the_results": {"notes": ["In 10²¹ V/m², Vzz comes out as −14.7 (asymmetry 0.23) at Pd1 and −8.99 (asymmetry 0.46) at Pd2. That isn't given as a value, since it's what is left of large parts that cancel, on which our codes have disagreed.", "By Löwdin's projections, Ni's d orbitals hold 8.17 electrons, and dxy + dx²−y² − (dxz + dyz)/2 − dz² is +0.01, with z along the axis of Vzz. These counts move charge from anions to cations, so they compare only between sites with like neighbours, and to about 0.03 electron. A positive imbalance makes Vzz more positive, but uneven p orbitals, which aren't counted, often outweigh it.", "The remaining notes are on the crystal's structure and ground state.", "The crystal's relaxation moved far from the starting structure.", "The crystal's relaxation began in space group C2/c with 14 atoms in the primitive cell, and didn't keep that symmetry.", "The crystal has moments on Pd, which has no U, and in our tests on such compounds the gap in r²SCAN+U was typically a third of HSE06's."]}, "run_times": {"this_property": ["Our DFT code, r²SCAN+U single point with electric field gradients (14 atoms, 240 k-points, spin-polarised): 52 s on 16 vCPUs (AMD EPYC).", "Our DFT code, r²SCAN+U single point (14 atoms, 240 k-points, spin-polarised): 64 s on 16 vCPUs (AMD EPYC).", "Together these used 31 vCPU-minutes."]}}